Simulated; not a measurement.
{"material": "amorphous SiO₂/largely crystalline HfO₂ with an oxide layer of 50% Mg and 50% Nb, at 10.9×10¹⁴ cations/cm²", "family": "thinner and thicker dipole layers between amorphous silica and largely crystalline hafnia", "design": {"dopant": "Mg", "codopant": "Nb", "share": 50, "cations": 12}, "added_cations_1e14_per_cm2": {"Mg": 5.44, "Nb": 5.44}, "method": "Learned potentials made this structure. NEP89 quenched the two films, and PET-MAD relaxed them, and then, with every mass set to 25 u, melted the middle of the stack at 5000 K, held it at 3200 K for 4.5 ps, cooled it to 1400 K in 9 ps and then to 100 K, and relaxed it. r²SCAN at 500 eV (PAW, Γ point, dipole correction) then relaxed it for up to 12 steps, towards 0.12 eV/Å. Atoms tagged 0 stayed where the potentials put them, and those tagged 2 moved as one body. The undoped stacks' and crystalline oxides' values were calculated beforehand in the DFT code, with the same PAW files. A threshold shift is the vacuum step of a blank, which is the same stack with a layer of HfO₂, less this stack's. The blank's layer has as many cations as this one. What HSE06 adds to the blank is taken from a blank with eight. No cell was tested for whether bonds still join the silica to the hafnia.", "check_against_measurements": "At this dose the method failed its check. With La, Al and Y, mean shifts from the blank were 0.37 V off, where predicting no shift gives 0.29, though the three came out in the measured order. From the stack with no layer, which wasn't the check's zero, they were 0.20 V off. The measured values were interpolated or scaled from other doses, and the other elements and quantities are unchecked at this one. Measured with Mg alone, in other stacks: −0.2 V (Ritzenthaler et al., ICICDT 2015) and −0.5 V (Sato et al., VLSI Symposium 2008), both at unknown doses. No measured shift was compared for Nb.", "limits": "There is no silicon channel, gate metal or fixed charge, and the layer was put at the interface by hand. The potentials have no explicit long-range electrostatics. PET-MAD's energies favour large dipoles more than r²SCAN's do, so it probably exaggerates differences between layers. The slab's free faces can set its gap. The melt's height is fixed by an assumed volume for each oxide, which the added thickness mostly repeats.", "note": "This is one small glass. Its step scatters from glass to glass by 0.6 to 1.2 V, depending on the layer, so only the mean of many is a prediction. A state's shares are as the DFT code divides it among the atoms, and another division would give other shares.", "zero_of_the_shifts": "The blank only adds HfO₂ to HfO₂, which should shift nothing, yet its vacuum step lies 0.41 ± 0.05 V from that of the stack with no layer, for an unknown cause. So the zero of these shifts is unsure by about that much, and those from the blank were mostly more negative than the measured ones. This layer's mean shift is negative from the blank and positive from the stack with no layer, so the calculation doesn't show which way it moves a threshold.", "threshold_shift_of_all_cells_V": {"mean": -0.16, "standard_error": 0.075, "cells": 128, "mean_from_the_stack_with_no_layer": 0.25}, "r2SCAN": {"vacuum_step_hafnia_less_silica_eV": -0.759, "slab_gap_eV": 2.916, "highest_filled_state_shares": {"O": 0.95, "Si": 0.0, "Hf": 0.05, "Nb": 0.0, "Mg": 0.0}, "lowest_empty_state_shares": {"O": 0.3, "Si": 0.01, "Hf": 0.01, "Nb": 0.67, "Mg": 0.01}, "threshold_shift_V": -0.384, "largest_force_left_eV_per_angstrom": 0.069, "dopants": {"Mg": {"effective_coordination_number": 4.07, "oxygen_bond_angstrom": 1.997, "share_of_its_oxygens_on_Si": 0.19, "share_of_its_oxygens_on_Hf": 0.62}, "Nb": {"effective_coordination_number": 4.82, "oxygen_bond_angstrom": 1.937, "share_of_its_oxygens_on_Si": 0.19, "share_of_its_oxygens_on_Hf": 0.62}}, "Si_O_Si_bridges": 43, "oxygens_on_one_Si": 11, "O_O_bonds": 0}, "structure_from_the_learned_potentials": {"cell_angstrom": [10.5, 10.5, 30.0], "elements": "O O O O O O Si O Si Si Si O O O O O Si Si Si O O O O O O Si Si Si O O O Si O O O O Si O O O O Si O O O O Si Si O O Si Si O O Si O O O O O Si Si Si Si O O O Si O O O Si O O Hf O O Hf O Hf O O O Hf O Hf O O O O Hf O Hf Hf Hf Hf O O O O O O Hf O O O Hf O Hf O O O O Hf O O Hf Hf O O O Hf O O Hf O Hf O O O Hf Hf O O O Hf Hf O O O O Hf O O Nb O O O O Mg O O O O Mg Nb O Nb O O O O O O Nb Nb Nb Mg O O O O O O Mg Mg Mg", "tags": "101110011011010001010010011000100001011110010000100011110011111001010101211122122221221112212111211211222111121122221212211221122111221221112221111111111111111111111111111111111", "positions_angstrom": [[8.075, 2.827, 9.484], [5.072, 6.774, 6.381], [5.618, 5.813, 9.938], [7.594, 4.266, 11.363], [1.156, 8.137, 11.765], [7.881, 7.636, 6.044], [1.552, 8.604, 6.386], [5.717, 8.354, 10.524], [4.017, 5.579, 9.697], [4.148, 9.952, 6.218], [8.794, 2.17, 13.727], [3.362, 6.876, 10.424], [2.979, 3.093, 6.288], [1.752, 3.264, 12.494], [3.766, 5.393, 8.111], [9.77, 1.144, 8.475], [4.413, 2.364, 6.519], [4.798, 8.899, 11.731], [8.202, 1.289, 8.879], [3.528, 4.307, 10.609], [1.189, 4.68, 7.87], [5.832, 3.13, 6.211], [1.264, 0.308, 12.21], [2.469, 7.542, 7.251], [9.342, 5.638, 5.322], [1.836, 6.87, 11.055], [4.818, 1.206, 11.567], [9.357, 4.074, 5.769], [6.7, 7.83, 8.235], [0.802, 9.751, 7.25], [1.06, 6.665, 9.681], [0.252, 5.694, 8.731], [4.373, 0.968, 5.671], [9.897, 6.681, 7.73], [2.63, 5.498, 5.788], [7.917, 6.748, 10.33], [3.447, 0.871, 8.673], [8.704, 2.133, 12.122], [0.936, 9.866, 9.832], [4.698, 9.51, 18.922], [9.4, 5.909, 12.284], [7.42, 2.819, 6.491], [1.883, 1.278, 8.489], [4.127, 4.521, 13.116], [0.444, 3.66, 5.681], [4.423, 2.023, 8.108], [1.805, 4.212, 6.413], [0.62, 0.262, 8.489], [5.951, 2.397, 11.48], [3.784, 10.035, 7.811], [9.432, 7.019, 6.19], [6.34, 7.835, 6.658], [5.469, 10.333, 12.113], [9.755, 4.938, 9.782], [6.509, 7.221, 9.725], [3.272, 9.301, 11.321], [8.34, 2.939, 5.083], [7.462, 1.465, 7.424], [0.292, 5.749, 14.838], [3.922, 0.967, 10.234], [2.833, 4.409, 12.121], [8.675, 5.412, 10.888], [6.07, 7.46, 14.023], [3.541, 6.37, 6.836], [8.438, 3.956, 7.167], [7.561, 0.672, 10.219], [2.795, 9.296, 5.513], [7.572, 2.41, 10.966], [5.598, 9.187, 6.093], [10.251, 1.554, 14.218], [0.24, 7.899, 5.647], [1.661, 9.581, 11.252], [7.76, 3.103, 22.899], [5.489, 7.088, 15.494], [0.023, 10.32, 15.509], [3.917, 1.985, 18.242], [7.759, 10.104, 22.899], [3.921, 1.349, 23.396], [6.136, 7.65, 20.688], [1.255, 6.598, 24.491], [7.803, 1.351, 24.856], [10.287, 6.6, 23.097], [10.286, 3.1, 23.099], [4.497, 8.705, 17.086], [2.55, 4.849, 24.867], [1.256, 3.098, 24.491], [6.617, 5.072, 20.352], [9.251, 2.911, 19.199], [7.184, 10.199, 19.943], [7.803, 4.851, 24.854], [6.51, 3.098, 24.486], [8.914, 1.538, 21.326], [9.173, 4.85, 23.383], [3.896, 2.901, 20.147], [4.848, 6.071, 19.967], [6.8, 10.394, 15.323], [0.109, 1.349, 24.912], [4.265, 4.471, 18.654], [8.668, 10.367, 16.097], [5.363, 1.348, 24.917], [2.826, 7.837, 15.929], [1.363, 1.1, 19.806], [1.256, 10.098, 24.492], [0.109, 4.85, 24.913], [2.509, 6.602, 22.91], [2.038, 0.308, 14.89], [8.951, 10.155, 20.717], [8.986, 4.891, 21.223], [7.843, 3.298, 20.693], [10.286, 10.098, 23.1], [9.577, 10.364, 18.88], [4.037, 1.082, 21.156], [5.034, 10.099, 23.104], [6.51, 6.598, 24.485], [2.55, 1.352, 24.868], [5.362, 8.348, 24.916], [5.385, 9.566, 20.653], [9.173, 1.349, 23.384], [6.839, 1.443, 17.299], [2.508, 3.103, 22.908], [7.76, 6.603, 22.898], [7.941, 6.626, 20.64], [1.931, 3.604, 19.528], [2.551, 8.351, 24.865], [3.922, 8.348, 23.394], [9.085, 8.241, 21.277], [3.294, 1.21, 16.418], [5.363, 4.849, 24.916], [7.802, 8.35, 24.853], [6.042, 2.687, 19.722], [1.072, 9.895, 18.55], [6.916, 6.634, 17.124], [0.108, 8.348, 24.913], [5.034, 3.099, 23.104], [8.091, 6.897, 18.685], [6.51, 10.098, 24.486], [9.174, 8.349, 23.383], [0.351, 8.864, 16.995], [1.253, 8.962, 20.259], [6.932, 8.835, 14.119], [5.034, 6.598, 23.102], [3.921, 4.848, 23.395], [2.508, 10.105, 22.909], [4.052, 4.649, 21.24], [0.471, 2.457, 18.709], [3.745, 1.564, 12.773], [2.798, 9.999, 17.472], [6.875, 6.135, 13.407], [8.319, 6.538, 15.597], [1.114, 4.105, 15.556], [8.826, 3.776, 14.269], [4.766, 10.434, 15.816], [5.117, 6.955, 18.094], [6.672, 4.549, 17.233], [5.898, 4.8, 12.173], [5.803, 2.923, 17.657], [4.857, 7.818, 12.946], [8.963, 5.633, 14.125], [0.781, 1.191, 17.206], [0.264, 8.561, 14.592], [3.733, 8.505, 21.315], [0.752, 3.851, 17.426], [4.821, 2.72, 16.017], [2.826, 5.043, 16.34], [1.087, 7.4, 15.898], [1.985, 1.572, 13.43], [2.284, 5.103, 18.15], [2.076, 7.38, 21.038], [7.467, 1.485, 14.297], [2.407, 2.74, 15.047], [1.0, 6.438, 17.6], [2.778, 6.37, 19.539], [1.888, 5.722, 12.172], [6.604, 8.951, 16.981], [2.443, 10.357, 21.021], [3.964, 4.137, 15.045], [7.787, 10.272, 17.989]]}, "structure_after_r2SCAN": {"cell_angstrom": [10.5, 10.5, 30.0], "elements": "O O O O O O Si O Si Si Si O O O O O Si Si Si O O O O O O Si Si Si O O O Si O O O O Si O O O O Si O O O O Si Si O O Si Si O O Si O O O O O Si Si Si Si O O O Si O O O Si O O Hf O O Hf O Hf O O O Hf O Hf O O O O Hf O Hf Hf Hf Hf O O O O O O Hf O O O Hf O Hf O O O O Hf O O Hf Hf O O O Hf O O Hf O Hf O O O Hf Hf O O O Hf Hf O O O O Hf O O Nb O O O O Mg O O O O Mg Nb O Nb O O O O O O Nb Nb Nb Mg O O O O O O Mg Mg Mg", "tags": "101110011011010001010010011000100001011110010000100011110011111001010101211122122221221112212111211211222111121122221212211221122111221221112221111111111111111111111111111111111", "positions_angstrom": [[8.073, 2.819, 9.474], [5.072, 6.774, 6.381], [5.632, 5.793, 9.905], [7.6, 4.229, 11.339], [1.167, 8.108, 11.746], [7.881, 7.636, 6.044], [1.552, 8.604, 6.386], [5.736, 8.336, 10.518], [4.031, 5.558, 9.694], [4.148, 9.952, 6.218], [8.786, 2.088, 13.694], [3.379, 6.856, 10.411], [2.979, 3.093, 6.288], [1.748, 3.229, 12.47], [3.766, 5.393, 8.111], [9.77, 1.144, 8.475], [4.413, 2.364, 6.519], [4.797, 8.856, 11.721], [8.202, 1.289, 8.879], [3.541, 4.279, 10.591], [1.189, 4.68, 7.87], [5.832, 3.13, 6.211], [1.265, 0.26, 12.185], [2.469, 7.542, 7.251], [9.342, 5.638, 5.322], [1.856, 6.844, 11.046], [4.819, 1.168, 11.572], [9.357, 4.074, 5.769], [6.7, 7.83, 8.235], [0.802, 9.751, 7.25], [1.078, 6.651, 9.671], [0.252, 5.694, 8.731], [4.373, 0.968, 5.671], [9.897, 6.681, 7.73], [2.63, 5.498, 5.788], [7.929, 6.725, 10.315], [3.447, 0.871, 8.673], [8.718, 2.087, 12.086], [0.942, 9.844, 9.809], [4.684, 9.382, 18.86], [9.408, 5.87, 12.266], [7.42, 2.819, 6.491], [1.883, 1.278, 8.489], [4.124, 4.454, 13.101], [0.444, 3.66, 5.681], [4.423, 2.023, 8.108], [1.805, 4.212, 6.413], [0.62, 0.262, 8.489], [5.954, 2.368, 11.489], [3.784, 10.035, 7.811], [9.432, 7.019, 6.19], [6.34, 7.835, 6.658], [5.461, 10.292, 12.122], [9.762, 4.921, 9.771], [6.52, 7.2, 9.722], [3.282, 9.268, 11.279], [8.34, 2.939, 5.083], [7.462, 1.465, 7.424], [0.268, 5.623, 14.793], [3.941, 0.947, 10.224], [2.838, 4.365, 12.105], [8.677, 5.386, 10.881], [6.054, 7.346, 13.97], [3.541, 6.37, 6.836], [8.438, 3.956, 7.167], [7.543, 0.659, 10.2], [2.795, 9.296, 5.513], [7.574, 2.39, 10.958], [5.598, 9.187, 6.093], [10.242, 1.479, 14.179], [0.24, 7.899, 5.647], [1.672, 9.545, 11.224], [7.726, 2.987, 22.828], [5.472, 6.948, 15.43], [0.021, 10.181, 15.425], [3.922, 1.879, 18.166], [7.725, 9.988, 22.829], [3.887, 1.234, 23.326], [6.118, 7.543, 20.613], [1.222, 6.482, 24.421], [7.769, 1.236, 24.786], [10.254, 6.484, 23.027], [10.253, 2.984, 23.029], [4.485, 8.593, 17.023], [2.516, 4.733, 24.797], [1.222, 2.982, 24.421], [6.595, 4.967, 20.278], [9.214, 2.811, 19.114], [7.156, 10.077, 19.877], [7.769, 4.735, 24.784], [6.476, 2.982, 24.415], [8.889, 1.424, 21.25], [9.139, 4.734, 23.313], [3.884, 2.794, 20.079], [4.834, 5.971, 19.915], [6.804, 10.26, 15.265], [0.076, 1.233, 24.841], [4.228, 4.373, 18.573], [8.672, 10.207, 16.022], [5.33, 1.232, 24.846], [2.836, 7.76, 15.858], [1.331, 1.0, 19.739], [1.222, 9.982, 24.421], [0.075, 4.734, 24.843], [2.476, 6.486, 22.839], [2.033, 0.228, 14.829], [8.922, 10.038, 20.649], [8.964, 4.775, 21.152], [7.832, 3.192, 20.631], [10.252, 9.983, 23.03], [9.554, 10.224, 18.811], [4.013, 0.965, 21.079], [5.0, 9.983, 23.034], [6.476, 6.482, 24.414], [2.517, 1.236, 24.798], [5.329, 8.232, 24.846], [5.355, 9.461, 20.59], [9.139, 1.233, 23.314], [6.821, 1.285, 17.217], [2.474, 2.988, 22.838], [7.727, 6.487, 22.828], [7.919, 6.517, 20.572], [1.922, 3.484, 19.455], [2.517, 8.235, 24.795], [3.889, 8.233, 23.324], [9.066, 8.123, 21.207], [3.319, 1.092, 16.354], [5.329, 4.733, 24.846], [7.768, 8.234, 24.783], [6.018, 2.579, 19.644], [1.049, 9.79, 18.477], [6.899, 6.51, 17.081], [0.075, 8.232, 24.843], [5.0, 2.983, 23.034], [8.081, 6.801, 18.62], [6.476, 9.982, 24.416], [9.14, 8.233, 23.313], [0.375, 8.761, 16.909], [1.23, 8.858, 20.182], [6.936, 8.706, 14.06], [5.001, 6.482, 23.032], [3.887, 4.732, 23.325], [2.474, 9.989, 22.839], [4.037, 4.53, 21.163], [0.44, 2.347, 18.637], [3.74, 1.535, 12.756], [2.789, 9.912, 17.412], [6.851, 6.027, 13.349], [8.297, 6.441, 15.546], [1.098, 4.0, 15.522], [8.77, 3.679, 14.243], [4.767, 10.308, 15.744], [5.104, 6.839, 18.031], [6.664, 4.425, 17.189], [5.891, 4.691, 12.163], [5.815, 2.785, 17.591], [4.835, 7.748, 12.907], [8.951, 5.538, 14.092], [0.726, 1.085, 17.147], [0.277, 8.421, 14.527], [3.704, 8.382, 21.239], [0.735, 3.767, 17.384], [4.832, 2.608, 15.94], [2.771, 4.982, 16.265], [1.113, 7.265, 15.842], [1.968, 1.528, 13.403], [2.275, 4.998, 18.105], [2.034, 7.271, 20.979], [7.479, 1.349, 14.235], [2.406, 2.655, 15.021], [0.986, 6.359, 17.556], [2.75, 6.261, 19.49], [1.912, 5.691, 12.154], [6.594, 8.816, 16.908], [2.408, 10.25, 20.955], [3.974, 4.077, 15.038], [7.774, 10.119, 17.923]]}, "run_times": ["melt and quench of 2 cells with the learned potential PET-MAD, 64 runs (177 atoms): 2,523 to 6,088 s each on 4 vCPUs (AMD EPYC, Intel Xeon).", "r²SCAN relaxation, 128 runs (177 atoms): 108 to 919 s each on 16 vCPUs (AMD EPYC, Intel Xeon).", "HSE06 single point, 4 runs (177 atoms): 481 to 632 s each on 16 vCPUs (AMD EPYC)."]}